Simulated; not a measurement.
{"formula": "Ge2SiAs3", "space_group": "C2/m", "property": "one free layer's structure and bands, and the energy to peel it off the crystal", "method": {"name": "r²SCAN+rVV10, with HSE06 for the gap that is marked so", "program": "dft", "known_error": "In our tests its exfoliation energies lay within the wide scatter of measurements for three crystals and 35% under the one measurement for a fourth, the gaps of 11 monolayers were on average a fifth narrower than tunnelling spectra give on a substrate (which itself narrows them), and the ionisation energies of three dichalcogenides were within 0.15 eV of the usual values on a substrate, so that with the narrow gaps their affinities came out 0.4 to 0.6 eV too large, while wide-gap BN's ionisation energy was 1.5 eV too small. Those tests were all without HSE06."}, "notes": ["Here k is in the reciprocal vectors of the layer's cell.", "The layer's values leave out spin–orbit coupling.", "The layer was relaxed with about 14 Å of vacuum between its images, keeping its symmetry, and wasn't tested for distortions or unstable vibrations. Its cell is converged to about 0.3% by its stress, with any steps made between relaxations in fixed cells.", "The space group and the ground state are the bulk crystal's, as are the sizes of the errors in the later notes, though their warnings about the method hold for the layer too."], "caution": "Some of these results are doubtful; see the notes after them.", "structure": {"free_layer": {"layer_group_in_its_standard_setting": "c2/m11", "cell": {"a": 3.717, "b": 10.983, "gamma": 99.74}, "columns": ["element", "x", "y", "height_Å"], "atoms": [["Ge", 0.6833, 0.3665, -1.274], ["Ge", 0.054, 0.1081, -0.331], ["Ge", 0.946, 0.8919, 0.331], ["Ge", 0.3167, 0.6335, 1.274], ["Si", 0.3216, 0.6431, -1.117], ["Si", 0.6784, 0.3569, 1.117], ["As", 0.2315, 0.463, -2.458], ["As", 0.5738, 0.1477, -1.86], ["As", 0.8844, 0.7689, -1.754], ["As", 0.1155, 0.2311, 1.754], ["As", 0.4262, 0.8523, 1.86], ["As", 0.7685, 0.537, 2.458]], "relaxed_in": "r²SCAN+rVV10"}, "bulk_crystal": {"cell": {"a": 16.115, "b": 3.741, "c": 9.607, "beta": 104.11}, "sites": [["Ge", "4i", 0.0685, 0, 0.0895], ["Ge", "4i", 0.2598, 0, 0.7049], ["Si", "4i", 0.371, 0, 0.5799], ["As", "4i", 0.0385, 0, 0.3313], ["As", "4i", 0.3406, 0, 0.3256], ["As", "4i", 0.3428, 0, 0.9547]], "relaxed_in": "r²SCAN+rVV10", "starting_structure": "a calculated one, made by putting other elements into a structure from the Materials Project or the Crystallography Open Database and relaxing it with the learned potential PET-OMat"}}, "values": {"exfoliation_energy_meV_per_Å2": 18.1, "exfoliation_energy_meV_per_atom": 62, "layer_band_gap_eV": 1.74, "layer_gap_is_direct": false, "layer_least_direct_gap_eV": 1.98, "layer_valence_top_at": "k = (0, 0.5)", "layer_conduction_bottom_at": "a point near k = (0.4, −0.2)", "layer_band_gap_hse06_eV": 2.12, "layer_ionisation_energy_eV": 5.59, "layer_electron_affinity_eV": 3.85, "layer_magnetic_order": "none", "layer_thickness_between_outermost_nuclei_Å": 4.92, "layer_strain_when_freed_percent": {"least": -1.0, "greatest": -0.7}, "layer_spacing_in_the_crystal_Å": 6.87, "shortest_contact_between_layers_Å": 3.57}, "ground_state": {"method": "r²SCAN+rVV10", "program": "dft", "energy_above_hull_meV_per_atom": 4, "magnetic_order": "none"}, "notes_on_the_results": {"notes": ["Where the edges lie is less sure than the gap, since other valleys may come close.", "In HSE06, by the DFT code, at the same positions and without spin–orbit coupling, the layer's gap is 2.12 eV, indirect by 0.24 eV. The crystal's gap in HSE06 is 1.10 eV.", "The shortest contact between the crystal's layers is As–As, which may be partly a chemical bond, unlike those in the van der Waals crystals of our tests.", "The remaining notes are on the crystal's structure and ground state.", "At its size, the gap in r²SCAN+rVV10 is typically 20 to 40% too narrow, by our tests, and can be under half the real one."]}, "run_times": {"this_property": ["r²SCAN+rVV10 single point, 10 runs (12 atoms, 162 k-points): 10 to 14 s each on 16 vCPUs (AMD EPYC), summing to 2.0 min.", "r²SCAN+rVV10 single point, 2 runs (12 atoms, cell with vacuum): 17 s (18 k-points) and 19 s (27 k-points) on 4 vCPUs (AMD EPYC).", "r²SCAN+rVV10 relaxation in a fixed cell, 4 runs (12 atoms, 27 k-points, cell with vacuum): from 12 s (5 steps) to 17 s (6 steps) on 16 vCPUs (AMD EPYC), summing to 61 s.", "r²SCAN+rVV10 single point with band energies, 2 runs (12 atoms, 18 k-points, cell with vacuum): 12 s (bands at 37 k-points) and 19 s (bands at 47 k-points) on 16 vCPUs (AMD EPYC).", "HSE06 single point with band energies (12 atoms, 12 k-points, bands at 2 k-points): 37 s on 32 vCPUs (AMD EPYC).", "HSE06 single point with band energies (12 atoms, 60 k-points, bands at 6 k-points): 45 s on 16 vCPUs (AMD EPYC).", "Together these used 90 vCPU-minutes."]}}